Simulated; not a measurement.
{"formula": "Zr3NbC4", "space_group": "Cmmm", "property": "Bader charges", "method": {"name": "r²SCAN, with Bader's analysis of the density", "program": "our DFT code", "known_error": "In our tests on over 100 crystals, our DFT code's and VASP's mean charges of an element differed by 0.01 e in the median, and by about 0.3 e at most, in perchlorates, where our DFT code's match a calculation with all the electrons."}, "notes": ["A Bader charge is not an oxidation state: in a salt it's usually smaller, and in an alloy it also counts how the atoms share the space.", "Our own script averages the atoms' charges, and gives any maximum of the density on a bond between two like atoms of a non-metal or metalloid to those atoms.", "Electrons between the atoms, as in an electride, count as an atom's unless the density has a maximum there."], "values": {"mean_charges_e": {"Zr": 1.99, "Nb": 1.9, "C": -1.97}, "mean_basin_volumes_Å3": {"Zr": 11.3, "Nb": 11.4, "C": 13.8}}, "structure": {"cell": {"a": 6.583, "b": 9.286, "c": 3.286}, "sites": [["Zr", "2a", 0, 0, 0], ["Zr", "4f", 0.25, 0.25, 0.5], ["Nb", "2b", 0.5, 0, 0], ["C", "4h", 0.2582, 0, 0.5], ["C", "4i", 0, 0.2546, 0]], "relaxed_in": "r²SCAN", "starting_structure": "a calculated one from the Alexandria database"}, "ground_state": {"method": "r²SCAN", "program": "our DFT code", "energy_above_hull_meV_per_atom": 1, "magnetic_order": "none"}, "run_times": {"this_property": ["Our DFT code, r²SCAN single point with Bader charges (8 atoms, 864 k-points): 19 s on 4 vCPUs (AMD EPYC)."]}}